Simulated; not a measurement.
{"formula": "Hf6PtBi2", "space_group": "P-62m", "property": "plasma frequency and Fermi velocity", "method": {"name": "r²SCAN", "program": "The DFT code and BoltzTraP2 26.3.1", "known_error": "In our tests on 28 metals, its plasma frequencies missed the measured ones by 13% in the median and were mostly too high, most of all in the magnets Fe and FeSn, at 1.7 and 2.6 times the measured."}, "notes": ["BoltzTraP2 interpolated the bands from 247 irreducible k-points. The sums over the Fermi surface are at 300 K, without spin–orbit coupling. The plasma frequency is Drude's, unscreened. All electrons are taken to have one mean free path λ, which isn't calculated. Correlations that make electrons heavier are left out."], "caution": "Some of these results are doubtful; see the notes after them.", "values": {"plasma_frequency_eV": 3.39, "rms_fermi_velocity_1e5_m_per_s": 4.41, "resistivity_times_mean_free_path_1e-16_ohm_m2": 19.1, "lowest_plasma_frequency_eV": 1.54, "highest_plasma_frequency_eV": 5.46, "resistivity_times_mean_free_path_along_best_axis_1e-16_ohm_m2": 7.43, "resistivity_times_mean_free_path_along_worst_axis_1e-16_ohm_m2": 90.1}, "structure": {"cell": {"a": 7.87, "c": 3.684}, "sites": [["Hf", "3f", 0.3962, 0, 0], ["Hf", "3g", 0.7528, 0, 0.5], ["Pt", "1a", 0, 0, 0], ["Bi", "2d", "1/3", "2/3", 0.5]], "relaxed_in": "r²SCAN", "starting_structure": "a calculated one from the Open Quantum Materials Database"}, "ground_state": {"method": "r²SCAN", "program": "dft", "energy_above_hull_meV_per_atom": 0, "magnetic_order": "none"}, "notes_on_the_results": {"notes": ["The plasma frequency is 1.54 eV in the ab plane and 5.46 along c, with a root mean square of 3.39. On their own k-mesh, these sums have 0.50 states per eV and atom at the Fermi level.", "The resistivity times λ is 90.1 × 10⁻¹⁶ Ω m² in the ab plane and 7.43 along c, with a harmonic mean of 19.1.", "Its free electrons move almost only along one direction. Such a metal often opens a gap by a Peierls distortion, which needs a larger cell or less symmetry than the relaxation allows."]}, "run_times": {"this_property": ["r²SCAN single point with band energies (9 atoms, 275 k-points, bands at 49 k-points): 28 s on 4 vCPUs (AMD EPYC).", "r²SCAN single point with band energies, 4 runs (9 atoms, 275 k-points): from 14 s (bands at 120 k-points) to 46 s (bands at 320 k-points) on 16 vCPUs (AMD EPYC), summing to 2.0 min.", "BoltzTraP2, band interpolation and Boltzmann transport, 3 runs (9 atoms, 8 bands): from 3 s (49 irreducible k-points) to 3 s (247 irreducible k-points) on 4 vCPUs (AMD EPYC), summing to 9 s.", "Together these used 34 vCPU-minutes."]}}